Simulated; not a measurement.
{"material": "amorphous Ga₃₂Sn₃₀Zn₂₁Zr₁₇ oxide", "family": "amorphous oxide semiconductors", "design": {"base": "Ga", "second": "Zn", "second_percent": 21, "third": "Zr", "third_percent": 17, "fourth": "Sn", "fourth_percent": 30}, "nominal_atomic_percent": {"Ga": 12.17, "O": 61.98, "Sn": 11.41, "Zn": 7.98, "Zr": 6.46}, "method": "One cell of this glass, which learned potentials quenched from the melt and DFT then relaxed. One cell's values scatter about the glass's. Springs kept the hot anions from pairing. So fast a quench leaves more disorder than a real glass has, and the composition may really crystallise or unmix. VASP then calculated the cells in r²SCAN+rVV10 at one k-point, without spin. A cell counts as relaxed if no force is over 0.15 eV/Å. A learned potential proposes how the ions follow a strain or a field, and directions in which it slides are pinned. That can leave one cell's modulus a fifth too high. The moduli are Voigt's averages, an upper bound. Neighbours are counted within 1.32 times the cation's usual distance to its three nearest anions, and their means are over the cations. The mean bond length averages each kind of bond's median. The formation energy is from the elements' crystals and molecules, whose runs had their own cutoff and k-meshes, with no correction. The electrons' responses are plain r²SCAN's. The spectrum is of independent electrons on a finer mesh, with the empty bands raised by HSE06's shift. Tauc's line is fitted where α is 30,000 to 200,000 per cm, and no gap is given where it ends well below the cells' lowest transitions. The index is at 633 nm, from ε∞ in a finite field, with that spectrum's dispersion.", "check_against_measurements": {"summary": "Against measurements on dense films and bulk glasses of oxides and oxynitrides, this method's mean error, and its root-mean-square error in a change, were: density 1% low and 5% (45 cases); Young's modulus 18% low and 21% (29 cases); index 1% high and 3% (34 cases); dielectric constant κ 3% low and 37% (76 cases); Tauc gap 13% low and 23% (31 cases, and 1 with no value). Over amorphous materials of all sorts, they were 1% high and 2% for 50 bond lengths, and 1% high and 13% for 53 coordination numbers. No formation energy or thermal conductivity was compared.", "properties": {"density": {"bar": "met", "least_change_taken_as_resolved": "12%"}, "Young's modulus": {"bar": "missed, with an error in a change of 21% (23% among films), against a bar of 11% and 64% for predicting no change", "least_change_taken_as_resolved": "26%"}, "refractive index": {"bar": "missed, with an error in a change of 4.1% among films, against a bar of 3.5% and 19% for predicting no change", "least_change_taken_as_resolved": "7%"}, "dielectric constant κ": {"bar": "missed, with an error in a change of 37% (45% among films), against a bar of 15% and 90% for predicting no change", "least_change_taken_as_resolved": "57%"}, "mean bond length": {"bar": "missed, with an error in a change of 2.7% among films, against a bar of 2% and 22% for predicting no change", "least_change_taken_as_resolved": "4%"}, "mean coordination number": {"bar": "missed, with an error in a change of 13% (15% among films), against a bar of 10% and 69% for predicting no change", "least_change_taken_as_resolved": "17%"}}}, "atoms_in_the_cell": {"Ga": 12, "O": 62, "Sn": 12, "Zn": 8, "Zr": 6}, "density_g_per_cm3": 5.775, "youngs_modulus_gpa": 124.564, "mean_coordination": 5.237, "mean_bond_length_angstrom": 2.022, "formation_energy_ev_per_atom": -2.135, "bulk_modulus_gpa": 114.66, "shear_modulus_gpa": 47.221, "failures": [], "structure_from_the_learned_potential": {"cubic_cell_side_angstrom": 10.777, "positions_angstrom": {"Ga": [[9.916, 6.319, 8.35], [10.728, 0.449, 10.677], [8.073, 1.847, 4.73], [8.184, 4.932, 5.971], [4.766, 7.227, 2.416], [1.263, 5.711, 2.149], [6.934, 7.704, 9.17], [0.682, 10.679, 4.68], [4.22, 8.917, 7.829], [8.611, 0.006, 2.017], [9.107, 4.503, 3.021], [2.127, 6.806, 7.371]], "O": [[3.677, 8.329, 1.43], [8.366, 7.487, 7.862], [3.464, 9.545, 9.445], [10.759, 4.392, 2.104], [8.196, 7.125, 10.581], [5.69, 3.736, 10.761], [10.766, 7.567, 9.565], [6.05, 8.373, 3.076], [9.263, 9.943, 10.456], [4.529, 1.339, 10.755], [8.48, 4.036, 10.432], [0.558, 7.387, 1.77], [9.772, 10.466, 5.402], [3.906, 1.984, 7.448], [0.426, 6.499, 6.943], [5.449, 7.568, 7.892], [7.173, 6.004, 4.739], [5.26, 10.76, 2.142], [7.223, 3.549, 5.113], [8.951, 4.809, 7.626], [7.266, 9.06, 5.154], [0.97, 1.674, 3.999], [6.301, 9.426, 9.976], [2.413, 2.84, 2.074], [9.49, 2.662, 3.552], [4.528, 3.7, 4.863], [1.481, 9.292, 3.873], [9.264, 2.044, 6.171], [10.41, 0.503, 1.84], [1.342, 0.674, 6.271], [0.886, 0.278, 9.051], [3.971, 0.544, 4.309], [9.786, 4.778, 4.868], [0.186, 5.02, 9.395], [4.779, 10.05, 6.504], [0.21, 2.328, 0.084], [6.01, 6.194, 9.874], [2.712, 0.023, 1.423], [7.649, 0.964, 0.74], [9.463, 7.658, 4.915], [1.819, 3.871, 5.915], [7.603, 0.546, 3.449], [0.358, 2.684, 7.704], [2.879, 6.655, 9.065], [1.607, 5.939, 3.961], [9.239, 1.443, 9.077], [5.681, 5.743, 1.82], [6.4, 1.35, 8.663], [3.335, 4.019, 9.186], [7.458, 3.918, 2.287], [8.138, 10.34, 7.673], [5.068, 2.925, 2.467], [3.556, 5.94, 6.633], [2.458, 8.619, 7.249], [4.362, 6.079, 3.819], [6.407, 1.185, 5.481], [8.803, 8.931, 2.187], [8.581, 6.221, 2.31], [5.674, 4.063, 7.831], [10.594, 9.311, 7.537], [2.682, 5.451, 1.061], [0.827, 9.429, 0.295]], "Sn": [[4.49, 10.117, 0.305], [7.89, 7.655, 3.637], [3.722, 1.408, 2.523], [9.92, 3.343, 9.283], [7.696, 0.187, 9.664], [8.876, 8.872, 6.421], [0.424, 2.384, 2.127], [9.794, 8.106, 0.531], [3.094, 5.028, 4.938], [4.653, 5.693, 8.452], [1.835, 9.057, 1.984], [4.927, 2.608, 9.209]], "Zn": [[6.504, 2.368, 1.226], [6.372, 0.177, 7.104], [3.295, 0.589, 6.171], [1.938, 5.249, 10.072], [5.491, 2.818, 6.284], [4.121, 4.199, 1.138], [2.272, 3.044, 7.729], [0.111, 6.462, 5.036]], "Zr": [[0.085, 2.979, 5.387], [5.876, 10.339, 4.151], [1.282, 9.106, 8.948], [5.962, 4.575, 3.65], [7.298, 5.308, 0.505], [10.295, 0.609, 7.413]]}}, "structure_relaxed_by_dft": {"cubic_cell_side_angstrom": 10.752, "positions_angstrom": {"Ga": [[9.888, 6.304, 8.348], [10.712, 0.451, 10.637], [8.061, 1.823, 4.718], [8.171, 4.897, 5.978], [4.735, 7.201, 2.397], [1.269, 5.713, 2.15], [6.917, 7.686, 9.141], [0.683, 10.657, 4.65], [4.208, 8.894, 7.792], [8.593, 0.0, 2.008], [9.096, 4.488, 3.022], [2.11, 6.794, 7.351]], "O": [[3.652, 8.327, 1.419], [8.35, 7.464, 7.83], [3.461, 9.519, 9.419], [10.752, 4.384, 2.101], [8.19, 7.09, 10.535], [5.677, 3.722, 10.751], [0.005, 7.555, 9.548], [6.031, 8.355, 3.051], [9.24, 9.911, 10.425], [4.488, 1.336, 10.716], [8.458, 3.991, 10.451], [0.549, 7.382, 1.775], [9.742, 10.458, 5.375], [3.884, 1.976, 7.459], [0.409, 6.456, 6.928], [5.443, 7.545, 7.854], [7.17, 5.983, 4.73], [5.236, 10.723, 2.129], [7.209, 3.528, 5.098], [8.905, 4.778, 7.661], [7.242, 9.034, 5.138], [1.028, 1.668, 3.946], [6.286, 9.405, 9.963], [2.435, 2.868, 2.034], [9.498, 2.636, 3.536], [4.51, 3.673, 4.851], [1.502, 9.252, 3.879], [9.244, 2.051, 6.167], [10.397, 0.494, 1.837], [1.315, 0.737, 6.238], [0.914, 0.291, 9.015], [3.946, 0.528, 4.306], [9.773, 4.75, 4.876], [0.178, 5.015, 9.405], [4.764, 10.026, 6.464], [0.223, 2.332, 0.071], [5.983, 6.181, 9.864], [2.674, 0.057, 1.434], [7.631, 0.959, 0.731], [9.45, 7.654, 4.884], [1.825, 3.846, 5.908], [7.569, 0.541, 3.43], [0.346, 2.694, 7.69], [2.872, 6.669, 9.05], [1.61, 5.938, 3.962], [9.225, 1.434, 9.069], [5.67, 5.718, 1.827], [6.389, 1.353, 8.645], [3.325, 4.029, 9.182], [7.446, 3.911, 2.288], [8.113, 10.313, 7.656], [5.076, 2.902, 2.477], [3.547, 5.921, 6.626], [2.44, 8.613, 7.207], [4.358, 6.072, 3.831], [6.388, 1.173, 5.467], [8.777, 8.901, 2.174], [8.569, 6.206, 2.292], [5.673, 4.061, 7.811], [10.569, 9.289, 7.509], [2.707, 5.483, 1.073], [0.828, 9.413, 0.286]], "Sn": [[4.479, 10.103, 0.301], [7.866, 7.632, 3.622], [3.71, 1.411, 2.533], [9.873, 3.35, 9.254], [7.679, 0.185, 9.638], [8.858, 8.855, 6.395], [0.441, 2.382, 2.098], [9.77, 8.083, 0.527], [3.087, 5.014, 4.934], [4.638, 5.681, 8.438], [1.819, 9.057, 1.976], [4.916, 2.606, 9.193]], "Zn": [[6.528, 2.375, 1.243], [6.345, 0.172, 7.091], [3.28, 0.608, 6.162], [1.928, 5.275, 10.068], [5.484, 2.797, 6.272], [4.063, 4.128, 1.126], [2.251, 3.042, 7.748], [0.112, 6.455, 5.018]], "Zr": [[0.113, 2.941, 5.367], [5.846, 10.297, 4.141], [1.287, 9.09, 8.923], [5.94, 4.56, 3.648], [7.276, 5.299, 0.512], [10.27, 0.614, 7.397]]}}, "run_times": ["melt and quench on the learned potential PET-MAD-S 1.6 (with VASP's single points, to correct its pressure), 6 runs (97 to 100 atoms): 2,222 to 3,042 s each on 16 vCPUs (AMD EPYC, Intel Xeon).", "r²SCAN+rVV10 relaxation in VASP, 6 runs (97 to 100 atoms): 747 to 1,999 s each on 16 vCPUs (AMD EPYC, Intel Xeon).", "r²SCAN response to a field in VASP, 4 runs (97 to 100 atoms): 1,281 to 2,813 s each on 16 vCPUs (AMD EPYC, Intel Xeon).", "r²SCAN+rVV10 force constants in VASP, 4 runs (97 to 100 atoms): 1,192 to 2,705 s each on 16 vCPUs (AMD EPYC, Intel Xeon).", "r²SCAN+rVV10 elastic constants in VASP, 6 runs (97 to 100 atoms): 2,051 to 3,325 s each on 16 vCPUs (AMD EPYC, Intel Xeon).", "HSE06 levels in VASP, 4 runs (97 to 100 atoms): 222 to 495 s each on 16 vCPUs (AMD EPYC, Intel Xeon).", "r²SCAN optical spectrum in VASP, 4 runs (97 to 100 atoms): 1,419 to 2,582 s each on 16 vCPUs (AMD EPYC)."]}